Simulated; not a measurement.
{"series": "interstitial H in a stack of amorphous Al₂O₃ on amorphous InGaZnO₄, by its depth at interface 2, amorphous InGaZnO₄ over amorphous Al₂O₃", "what_changes": "its depth, and with it the local bonds and strain, and the potential of any built-in field, which in a glass is an accident of this small cell", "about": "These values are gathered from the members' own records, and the series may have further members that aren't given here. A pair of members is compared in the methods that have both. The methods disagree on it if two put it in opposite orders, each by more than any stated margin, and it's otherwise too close to tell if one is within that margin. Signs are counted likewise. A percentage is null where the mean size is within the margin. Agreement between methods doesn't show that they're right.", "quantities": [{"quantity": "the formation energy of charge −1, in eV, with atoms exchanged with their elements and the Fermi level at the valence edge of amorphous InGaZnO₄", "methods_and_checks": ["Plane-wave PAW DFT, with waves that fade out about a cutoff of 510 eV and end at 561, the one k-point (¼, ¼, ¼) and 0.01 eV of Gaussian smearing. The meta-GGA r²SCAN and the screened hybrid HSE06 each relaxed all the atoms, at a fixed lattice. Each cell is a periodic stack of 200 to 350 atoms or so, and a charge's images are corrected for in a model of layered dielectrics. Each charge has the lowest form that a search found near that site with the charge kept at the defect. Where a level lies outside the stack's gap, one of its charges is only metastable, and may lie several eV over a form that gives its carrier to the bands. A layer's band edges are calculated apart, in the same functional on a k-mesh, and lined up by the potential at its inner atoms. They are the bulk material's, and lack a thin layer's confinement, though a monolayer's are those of the lone sheet. A crystal's have r²SCAN's shift from spin–orbit coupling, which nothing else has, and a glass's lie in the tails of its bands. Against 10 measured levels of dangling bonds at Si and SiC under SiO₂, HSE06 was 0.58 eV off on average (28% of the gap). That failed our check, as it did no better between like cases than predicting no change. On Si its +1/0 levels were on average 0.31 eV too low (28%), and its 0/−1 levels 0.13 eV too high (12%). On SiC those of a C adatom over a second-layer C, which may not be the measured centre, were 2.01 eV too high (62%). Against 46 measured levels of main-group defects in bulk crystals, placed in the middle of such stacks' channels, HSE06 gave a value for 43, and was 0.13 eV off on average (7% of the gap). That missed our marks, but beat predicting no change between like cases. Against 24 measured levels of transition metals placed likewise, HSE06 was 0.18 eV off on average (13% of the gap). That passed our check. Against 9 measured levels in insulators, which are less surely assigned, HSE06 gave a value for 7, and was 0.54 eV off on average (8% of the insulator's calculated gap), mostly too low. That missed our marks, but beat predicting no change between like cases. Against 36 measured valence offsets at insulators, HSE06 was 0.73 eV off on average (36% of their size), mostly too low. That missed our marks, but beat predicting no change between like cases. HSE06's isotropic hyperfine couplings were a median of 22% from 9 measured ones. That missed our marks, but beat predicting no change between like cases."], "members": [{"member": "4.4 Å into the amorphous Al₂O₃ from interface 1, amorphous InGaZnO₄ under amorphous Al₂O₃ (started beside O234)", "HSE06": 4.43, "HISS": 5.0, "r²SCAN": 3.55}, {"member": "0.6 Å into the amorphous InGaZnO₄ from interface 2, amorphous InGaZnO₄ over amorphous Al₂O₃ (started beside O73)", "note": "In HSE06's charge 0 the H is no atom or hydride, but still a proton on an anion, and each electron beyond charge +1 lies on the stack's own atoms beside it.", "HSE06": 4.56, "HISS": 5.04, "r²SCAN": 3.69}, {"member": "2.6 Å into the amorphous InGaZnO₄ from interface 2, amorphous InGaZnO₄ over amorphous Al₂O₃ (started beside O194)", "HSE06": 3.69, "HISS": 4.23, "r²SCAN": 2.74}, {"member": "2.6 Å into the amorphous InGaZnO₄ from interface 2, amorphous InGaZnO₄ over amorphous Al₂O₃ (started beside O214)", "HSE06": 3.69, "HISS": 4.21, "r²SCAN": 2.74}, {"member": "2.6 Å into the amorphous InGaZnO₄ from interface 2, amorphous InGaZnO₄ over amorphous Al₂O₃ (started beside O135)", "HSE06": 3.67, "HISS": 4.2, "r²SCAN": 2.72}, {"member": "2.6 Å into the amorphous InGaZnO₄ from interface 2, amorphous InGaZnO₄ over amorphous Al₂O₃ (started beside O109)", "note": "In charge +1 the atoms ended in different forms in HSE06 and r²SCAN, so part of their difference is one of structure.", "HSE06": 3.68, "HISS": 4.2, "r²SCAN": 2.73}, {"member": "2.6 Å into the amorphous InGaZnO₄ from interface 2, amorphous InGaZnO₄ over amorphous Al₂O₃ (started beside O76)", "HSE06": 3.68, "HISS": 4.2, "r²SCAN": 2.73}, {"member": "5.6 Å into the amorphous InGaZnO₄ from interface 2, amorphous InGaZnO₄ over amorphous Al₂O₃ (started beside O95)", "HSE06": 4.07, "HISS": 4.64, "r²SCAN": 3.11}], "agreement": {"margin": 0.05, "all methods": {"on_each_member's_sign": {"agree": 8, "disagree": 0}, "on_each_pair's_order": {"agree": 17, "disagree": 0, "too_close_to_tell": 11}}, "HISS against HSE06": {"on_each_member's_sign": {"agree": 8, "disagree": 0}, "on_each_pair's_order": {"agree": 17, "disagree": 0, "too_close_to_tell": 11}, "mean_difference": 0.531, "mean_absolute_difference_as_percent_of_the_mean_size": 13.5, "mean_absolute_difference_in_changes_between_members_as_percent_of_their_mean_size": 8.5}, "r²SCAN against HSE06": {"on_each_member's_sign": {"agree": 8, "disagree": 0}, "on_each_pair's_order": {"agree": 18, "disagree": 0, "too_close_to_tell": 10}, "mean_difference": -0.932, "mean_absolute_difference_as_percent_of_the_mean_size": 23.7, "mean_absolute_difference_in_changes_between_members_as_percent_of_their_mean_size": 8.8}}}, {"quantity": "the level 0/−1, in eV over the valence edge of amorphous InGaZnO₄", "methods_and_checks": ["Plane-wave PAW DFT, with waves that fade out about a cutoff of 510 eV and end at 561, the one k-point (¼, ¼, ¼) and 0.01 eV of Gaussian smearing. The meta-GGA r²SCAN and the screened hybrid HSE06 each relaxed all the atoms, at a fixed lattice. Each cell is a periodic stack of 200 to 350 atoms or so, and a charge's images are corrected for in a model of layered dielectrics. Each charge has the lowest form that a search found near that site with the charge kept at the defect. Where a level lies outside the stack's gap, one of its charges is only metastable, and may lie several eV over a form that gives its carrier to the bands. A layer's band edges are calculated apart, in the same functional on a k-mesh, and lined up by the potential at its inner atoms. They are the bulk material's, and lack a thin layer's confinement, though a monolayer's are those of the lone sheet. A crystal's have r²SCAN's shift from spin–orbit coupling, which nothing else has, and a glass's lie in the tails of its bands. Against 10 measured levels of dangling bonds at Si and SiC under SiO₂, HSE06 was 0.58 eV off on average (28% of the gap). That failed our check, as it did no better between like cases than predicting no change. On Si its +1/0 levels were on average 0.31 eV too low (28%), and its 0/−1 levels 0.13 eV too high (12%). On SiC those of a C adatom over a second-layer C, which may not be the measured centre, were 2.01 eV too high (62%). Against 46 measured levels of main-group defects in bulk crystals, placed in the middle of such stacks' channels, HSE06 gave a value for 43, and was 0.13 eV off on average (7% of the gap). That missed our marks, but beat predicting no change between like cases. Against 24 measured levels of transition metals placed likewise, HSE06 was 0.18 eV off on average (13% of the gap). That passed our check. Against 9 measured levels in insulators, which are less surely assigned, HSE06 gave a value for 7, and was 0.54 eV off on average (8% of the insulator's calculated gap), mostly too low. That missed our marks, but beat predicting no change between like cases. Against 36 measured valence offsets at insulators, HSE06 was 0.73 eV off on average (36% of their size), mostly too low. That missed our marks, but beat predicting no change between like cases. HSE06's isotropic hyperfine couplings were a median of 22% from 9 measured ones. That missed our marks, but beat predicting no change between like cases."], "members": [{"member": "in charge 0, 5.2 Å into the amorphous Al₂O₃ from interface 2, amorphous InGaZnO₄ over amorphous Al₂O₃; in charge −1, 4.4 Å into the amorphous Al₂O₃ from interface 1, amorphous InGaZnO₄ under amorphous Al₂O₃ (started beside O234)", "note": "In HSE06 these two charges are never the lowest together.", "HSE06": 1.92, "HISS": 2.46, "TASK": 1.03, "r²SCAN": 1.18}, {"member": "in charge 0, 0.1 Å into the amorphous Al₂O₃ from interface 2, amorphous InGaZnO₄ over amorphous Al₂O₃; in charge −1, 0.6 Å into the amorphous InGaZnO₄ from interface 2, amorphous InGaZnO₄ over amorphous Al₂O₃ (started beside O73)", "note": "In HSE06 these two charges are never the lowest together. In HSE06's charge 0 the H is no atom or hydride, but still a proton on an anion, and each electron beyond charge +1 lies on the stack's own atoms beside it.", "HSE06": 2.78, "HISS": 3.24, "TASK": 1.85}], "agreement": {"margin": 0.05, "HISS against HSE06": {"on_each_member's_sign": {"agree": 2, "disagree": 0}, "on_each_pair's_order": {"agree": 1, "disagree": 0}, "mean_difference": 0.5, "mean_absolute_difference_as_percent_of_the_mean_size": 21.3, "mean_absolute_difference_in_changes_between_members_as_percent_of_their_mean_size": 9.3}, "TASK against HSE06": {"on_each_member's_sign": {"agree": 2, "disagree": 0}, "on_each_pair's_order": {"agree": 1, "disagree": 0}, "mean_difference": -0.91, "mean_absolute_difference_as_percent_of_the_mean_size": 38.7, "mean_absolute_difference_in_changes_between_members_as_percent_of_their_mean_size": 4.7}}}, {"quantity": "the level +1/−1, in eV over the valence edge of amorphous InGaZnO₄", "methods_and_checks": ["Plane-wave PAW DFT, with waves that fade out about a cutoff of 510 eV and end at 561, the one k-point (¼, ¼, ¼) and 0.01 eV of Gaussian smearing. The meta-GGA r²SCAN and the screened hybrid HSE06 each relaxed all the atoms, at a fixed lattice. Each cell is a periodic stack of 200 to 350 atoms or so, and a charge's images are corrected for in a model of layered dielectrics. Each charge has the lowest form that a search found near that site with the charge kept at the defect. Where a level lies outside the stack's gap, one of its charges is only metastable, and may lie several eV over a form that gives its carrier to the bands. A layer's band edges are calculated apart, in the same functional on a k-mesh, and lined up by the potential at its inner atoms. They are the bulk material's, and lack a thin layer's confinement, though a monolayer's are those of the lone sheet. A crystal's have r²SCAN's shift from spin–orbit coupling, which nothing else has, and a glass's lie in the tails of its bands. Against 10 measured levels of dangling bonds at Si and SiC under SiO₂, HSE06 was 0.58 eV off on average (28% of the gap). That failed our check, as it did no better between like cases than predicting no change. On Si its +1/0 levels were on average 0.31 eV too low (28%), and its 0/−1 levels 0.13 eV too high (12%). On SiC those of a C adatom over a second-layer C, which may not be the measured centre, were 2.01 eV too high (62%). Against 46 measured levels of main-group defects in bulk crystals, placed in the middle of such stacks' channels, HSE06 gave a value for 43, and was 0.13 eV off on average (7% of the gap). That missed our marks, but beat predicting no change between like cases. Against 24 measured levels of transition metals placed likewise, HSE06 was 0.18 eV off on average (13% of the gap). That passed our check. Against 9 measured levels in insulators, which are less surely assigned, HSE06 gave a value for 7, and was 0.54 eV off on average (8% of the insulator's calculated gap), mostly too low. That missed our marks, but beat predicting no change between like cases. Against 36 measured valence offsets at insulators, HSE06 was 0.73 eV off on average (36% of their size), mostly too low. That missed our marks, but beat predicting no change between like cases. HSE06's isotropic hyperfine couplings were a median of 22% from 9 measured ones. That missed our marks, but beat predicting no change between like cases."], "members": [{"member": "in charge +1, 4.3 Å into the amorphous Al₂O₃ from interface 2, amorphous InGaZnO₄ over amorphous Al₂O₃; in charge −1, 4.4 Å into the amorphous Al₂O₃ from interface 1, amorphous InGaZnO₄ under amorphous Al₂O₃ (started beside O234)", "HSE06": 3.74, "HISS": 4.34, "TASK": 2.92, "r²SCAN": 2.82}, {"member": "in charge +1, 2.3 Å into the amorphous Al₂O₃ from interface 2, amorphous InGaZnO₄ over amorphous Al₂O₃; in charge −1, 0.6 Å into the amorphous InGaZnO₄ from interface 2, amorphous InGaZnO₄ over amorphous Al₂O₃ (started beside O73)", "note": "In HSE06's charge 0 the H is no atom or hydride, but still a proton on an anion, and each electron beyond charge +1 lies on the stack's own atoms beside it.", "HSE06": 4.01, "HISS": 4.57, "TASK": 3.36, "r²SCAN": 3.11}, {"member": "in charge +1, 0.4 Å into the amorphous InGaZnO₄ from interface 2, amorphous InGaZnO₄ over amorphous Al₂O₃; in charge −1, 2.6 Å into the amorphous InGaZnO₄ from interface 2, amorphous InGaZnO₄ over amorphous Al₂O₃ (started beside O194)", "HSE06": 3.54, "HISS": 4.13, "TASK": 2.7, "r²SCAN": 2.59}, {"member": "in charge +1, 0.4 Å into the amorphous InGaZnO₄ from interface 2, amorphous InGaZnO₄ over amorphous Al₂O₃; in charge −1, 2.6 Å into the amorphous InGaZnO₄ from interface 2, amorphous InGaZnO₄ over amorphous Al₂O₃ (started beside O214)", "HSE06": 3.54, "HISS": 4.12, "TASK": 2.7, "r²SCAN": 2.59}, {"member": "in charge +1, 1.7 Å into the amorphous InGaZnO₄ from interface 2, amorphous InGaZnO₄ over amorphous Al₂O₃; in charge −1, 2.6 Å into the amorphous InGaZnO₄ from interface 2, amorphous InGaZnO₄ over amorphous Al₂O₃ (started beside O109)", "note": "In charge +1 the atoms ended in different forms in HSE06 and r²SCAN, so part of their difference is one of structure.", "HSE06": 3.34, "HISS": 3.89, "TASK": 2.49, "r²SCAN": 2.38}, {"member": "in charge +1, 1.7 Å into the amorphous InGaZnO₄ from interface 2, amorphous InGaZnO₄ over amorphous Al₂O₃; in charge −1, 2.6 Å into the amorphous InGaZnO₄ from interface 2, amorphous InGaZnO₄ over amorphous Al₂O₃ (started beside O76)", "HSE06": 3.34, "HISS": 3.89, "TASK": 2.49, "r²SCAN": 2.39}, {"member": "in charge +1, 2.2 Å into the amorphous InGaZnO₄ from interface 2, amorphous InGaZnO₄ over amorphous Al₂O₃; in charge −1, 2.6 Å into the amorphous InGaZnO₄ from interface 2, amorphous InGaZnO₄ over amorphous Al₂O₃ (started beside O135)", "HSE06": 3.46, "HISS": 4.02, "TASK": 2.52, "r²SCAN": 2.47}, {"member": "in charge +1, 6.5 Å into the amorphous InGaZnO₄ from interface 2, amorphous InGaZnO₄ over amorphous Al₂O₃; in charge −1, 5.6 Å into the amorphous InGaZnO₄ from interface 2, amorphous InGaZnO₄ over amorphous Al₂O₃ (started beside O95)", "HSE06": 3.61, "HISS": 4.23, "TASK": 2.73, "r²SCAN": 2.63}], "agreement": {"margin": 0.05, "HISS against HSE06": {"on_each_member's_sign": {"agree": 8, "disagree": 0}, "on_each_pair's_order": {"agree": 26, "disagree": 0, "too_close_to_tell": 2}, "mean_difference": 0.576, "mean_absolute_difference_as_percent_of_the_mean_size": 16.1, "mean_absolute_difference_in_changes_between_members_as_percent_of_their_mean_size": 11.9}, "TASK against HSE06": {"on_each_member's_sign": {"agree": 8, "disagree": 0}, "on_each_pair's_order": {"agree": 22, "disagree": 0, "too_close_to_tell": 6}, "mean_difference": -0.834, "mean_absolute_difference_as_percent_of_the_mean_size": 23.3, "mean_absolute_difference_in_changes_between_members_as_percent_of_their_mean_size": 33.2}, "r²SCAN against HSE06": {"on_each_member's_sign": {"agree": 8, "disagree": 0}, "on_each_pair's_order": {"agree": 24, "disagree": 0, "too_close_to_tell": 4}, "mean_difference": -0.95, "mean_absolute_difference_as_percent_of_the_mean_size": 26.6, "mean_absolute_difference_in_changes_between_members_as_percent_of_their_mean_size": 13.4}}}, {"quantity": "the formation energy of charge 0, in eV, with atoms exchanged with their elements", "methods_and_checks": ["Plane-wave PAW DFT, with waves that fade out about a cutoff of 510 eV and end at 561, the one k-point (¼, ¼, ¼) and 0.01 eV of Gaussian smearing. The meta-GGA r²SCAN and the screened hybrid HSE06 each relaxed all the atoms, at a fixed lattice. Each cell is a periodic stack of 200 to 350 atoms or so, and a charge's images are corrected for in a model of layered dielectrics. Each charge has the lowest form that a search found near that site with the charge kept at the defect. Where a level lies outside the stack's gap, one of its charges is only metastable, and may lie several eV over a form that gives its carrier to the bands. A layer's band edges are calculated apart, in the same functional on a k-mesh, and lined up by the potential at its inner atoms. They are the bulk material's, and lack a thin layer's confinement, though a monolayer's are those of the lone sheet. A crystal's have r²SCAN's shift from spin–orbit coupling, which nothing else has, and a glass's lie in the tails of its bands. Against 10 measured levels of dangling bonds at Si and SiC under SiO₂, HSE06 was 0.58 eV off on average (28% of the gap). That failed our check, as it did no better between like cases than predicting no change. On Si its +1/0 levels were on average 0.31 eV too low (28%), and its 0/−1 levels 0.13 eV too high (12%). On SiC those of a C adatom over a second-layer C, which may not be the measured centre, were 2.01 eV too high (62%). Against 46 measured levels of main-group defects in bulk crystals, placed in the middle of such stacks' channels, HSE06 gave a value for 43, and was 0.13 eV off on average (7% of the gap). That missed our marks, but beat predicting no change between like cases. Against 24 measured levels of transition metals placed likewise, HSE06 was 0.18 eV off on average (13% of the gap). That passed our check. Against 9 measured levels in insulators, which are less surely assigned, HSE06 gave a value for 7, and was 0.54 eV off on average (8% of the insulator's calculated gap), mostly too low. That missed our marks, but beat predicting no change between like cases. Against 36 measured valence offsets at insulators, HSE06 was 0.73 eV off on average (36% of their size), mostly too low. That missed our marks, but beat predicting no change between like cases. HSE06's isotropic hyperfine couplings were a median of 22% from 9 measured ones. That missed our marks, but beat predicting no change between like cases."], "members": [{"member": "5.2 Å into the amorphous Al₂O₃ from interface 2, amorphous InGaZnO₄ over amorphous Al₂O₃ (started beside O234)", "HSE06": 2.52, "HISS": 2.55, "r²SCAN": 2.37}, {"member": "0.1 Å into the amorphous Al₂O₃ from interface 2, amorphous InGaZnO₄ over amorphous Al₂O₃ (started beside O73)", "note": "In HSE06's charge 0 the H is no atom or hydride, but still a proton on an anion, and each electron beyond charge +1 lies on the stack's own atoms beside it.", "HSE06": 1.78, "HISS": 1.8}], "agreement": {"margin": 0.05, "all methods": {"on_each_member's_sign": {"agree": 2, "disagree": 0}, "on_each_pair's_order": {"agree": 1, "disagree": 0}}, "HISS against HSE06": {"on_each_member's_sign": {"agree": 2, "disagree": 0}, "on_each_pair's_order": {"agree": 1, "disagree": 0}, "mean_difference": 0.025, "mean_absolute_difference_as_percent_of_the_mean_size": 1.2, "mean_absolute_difference_in_changes_between_members_as_percent_of_their_mean_size": 1.4}}}, {"quantity": "the level +1/0, in eV over the valence edge of amorphous InGaZnO₄", "methods_and_checks": ["Plane-wave PAW DFT, with waves that fade out about a cutoff of 510 eV and end at 561, the one k-point (¼, ¼, ¼) and 0.01 eV of Gaussian smearing. The meta-GGA r²SCAN and the screened hybrid HSE06 each relaxed all the atoms, at a fixed lattice. Each cell is a periodic stack of 200 to 350 atoms or so, and a charge's images are corrected for in a model of layered dielectrics. Each charge has the lowest form that a search found near that site with the charge kept at the defect. Where a level lies outside the stack's gap, one of its charges is only metastable, and may lie several eV over a form that gives its carrier to the bands. A layer's band edges are calculated apart, in the same functional on a k-mesh, and lined up by the potential at its inner atoms. They are the bulk material's, and lack a thin layer's confinement, though a monolayer's are those of the lone sheet. A crystal's have r²SCAN's shift from spin–orbit coupling, which nothing else has, and a glass's lie in the tails of its bands. Against 10 measured levels of dangling bonds at Si and SiC under SiO₂, HSE06 was 0.58 eV off on average (28% of the gap). That failed our check, as it did no better between like cases than predicting no change. On Si its +1/0 levels were on average 0.31 eV too low (28%), and its 0/−1 levels 0.13 eV too high (12%). On SiC those of a C adatom over a second-layer C, which may not be the measured centre, were 2.01 eV too high (62%). Against 46 measured levels of main-group defects in bulk crystals, placed in the middle of such stacks' channels, HSE06 gave a value for 43, and was 0.13 eV off on average (7% of the gap). That missed our marks, but beat predicting no change between like cases. Against 24 measured levels of transition metals placed likewise, HSE06 was 0.18 eV off on average (13% of the gap). That passed our check. Against 9 measured levels in insulators, which are less surely assigned, HSE06 gave a value for 7, and was 0.54 eV off on average (8% of the insulator's calculated gap), mostly too low. That missed our marks, but beat predicting no change between like cases. Against 36 measured valence offsets at insulators, HSE06 was 0.73 eV off on average (36% of their size), mostly too low. That missed our marks, but beat predicting no change between like cases. HSE06's isotropic hyperfine couplings were a median of 22% from 9 measured ones. That missed our marks, but beat predicting no change between like cases."], "members": [{"member": "in charge +1, 4.3 Å into the amorphous Al₂O₃ from interface 2, amorphous InGaZnO₄ over amorphous Al₂O₃; in charge 0, 5.2 Å into the amorphous Al₂O₃ from interface 2, amorphous InGaZnO₄ over amorphous Al₂O₃ (started beside O234)", "note": "In HSE06 these two charges are never the lowest together.", "HSE06": 5.56, "HISS": 6.23, "TASK": 4.81, "r²SCAN": 4.47}, {"member": "in charge +1, 2.3 Å into the amorphous Al₂O₃ from interface 2, amorphous InGaZnO₄ over amorphous Al₂O₃; in charge 0, 0.1 Å into the amorphous Al₂O₃ from interface 2, amorphous InGaZnO₄ over amorphous Al₂O₃ (started beside O73)", "note": "In HSE06 these two charges are never the lowest together. In HSE06's charge 0 the H is no atom or hydride, but still a proton on an anion, and each electron beyond charge +1 lies on the stack's own atoms beside it.", "HSE06": 5.25, "HISS": 5.9, "TASK": 4.87}], "agreement": {"margin": 0.05, "HISS against HSE06": {"on_each_member's_sign": {"agree": 2, "disagree": 0}, "on_each_pair's_order": {"agree": 1, "disagree": 0}, "mean_difference": 0.66, "mean_absolute_difference_as_percent_of_the_mean_size": 12.2, "mean_absolute_difference_in_changes_between_members_as_percent_of_their_mean_size": 6.5}, "TASK against HSE06": {"on_each_member's_sign": {"agree": 2, "disagree": 0}, "on_each_pair's_order": {"agree": 0, "disagree": 1}, "mean_difference": -0.565, "mean_absolute_difference_as_percent_of_the_mean_size": 10.5, "mean_absolute_difference_in_changes_between_members_as_percent_of_their_mean_size": 119.4}}}, {"quantity": "the formation energy of charge +1, in eV, with atoms exchanged with their elements and the Fermi level at the valence edge of amorphous InGaZnO₄", "methods_and_checks": ["Plane-wave PAW DFT, with waves that fade out about a cutoff of 510 eV and end at 561, the one k-point (¼, ¼, ¼) and 0.01 eV of Gaussian smearing. The meta-GGA r²SCAN and the screened hybrid HSE06 each relaxed all the atoms, at a fixed lattice. Each cell is a periodic stack of 200 to 350 atoms or so, and a charge's images are corrected for in a model of layered dielectrics. Each charge has the lowest form that a search found near that site with the charge kept at the defect. Where a level lies outside the stack's gap, one of its charges is only metastable, and may lie several eV over a form that gives its carrier to the bands. A layer's band edges are calculated apart, in the same functional on a k-mesh, and lined up by the potential at its inner atoms. They are the bulk material's, and lack a thin layer's confinement, though a monolayer's are those of the lone sheet. A crystal's have r²SCAN's shift from spin–orbit coupling, which nothing else has, and a glass's lie in the tails of its bands. Against 10 measured levels of dangling bonds at Si and SiC under SiO₂, HSE06 was 0.58 eV off on average (28% of the gap). That failed our check, as it did no better between like cases than predicting no change. On Si its +1/0 levels were on average 0.31 eV too low (28%), and its 0/−1 levels 0.13 eV too high (12%). On SiC those of a C adatom over a second-layer C, which may not be the measured centre, were 2.01 eV too high (62%). Against 46 measured levels of main-group defects in bulk crystals, placed in the middle of such stacks' channels, HSE06 gave a value for 43, and was 0.13 eV off on average (7% of the gap). That missed our marks, but beat predicting no change between like cases. Against 24 measured levels of transition metals placed likewise, HSE06 was 0.18 eV off on average (13% of the gap). That passed our check. Against 9 measured levels in insulators, which are less surely assigned, HSE06 gave a value for 7, and was 0.54 eV off on average (8% of the insulator's calculated gap), mostly too low. That missed our marks, but beat predicting no change between like cases. Against 36 measured valence offsets at insulators, HSE06 was 0.73 eV off on average (36% of their size), mostly too low. That missed our marks, but beat predicting no change between like cases. HSE06's isotropic hyperfine couplings were a median of 22% from 9 measured ones. That missed our marks, but beat predicting no change between like cases."], "members": [{"member": "4.3 Å into the amorphous Al₂O₃ from interface 2, amorphous InGaZnO₄ over amorphous Al₂O₃ (started beside O234)", "HSE06": -3.05, "HISS": -3.68, "r²SCAN": -2.1}, {"member": "2.3 Å into the amorphous Al₂O₃ from interface 2, amorphous InGaZnO₄ over amorphous Al₂O₃ (started beside O73)", "note": "In HSE06's charge 0 the H is no atom or hydride, but still a proton on an anion, and each electron beyond charge +1 lies on the stack's own atoms beside it.", "HSE06": -3.47, "HISS": -4.1, "r²SCAN": -2.52}, {"member": "0.4 Å into the amorphous InGaZnO₄ from interface 2, amorphous InGaZnO₄ over amorphous Al₂O₃ (started beside O214)", "HSE06": -3.39, "HISS": -4.03, "r²SCAN": -2.44}, {"member": "0.4 Å into the amorphous InGaZnO₄ from interface 2, amorphous InGaZnO₄ over amorphous Al₂O₃ (started beside O194)", "HSE06": -3.4, "HISS": -4.03, "r²SCAN": -2.44}, {"member": "1.7 Å into the amorphous InGaZnO₄ from interface 2, amorphous InGaZnO₄ over amorphous Al₂O₃ (started beside O109)", "note": "In charge +1 the atoms ended in different forms in HSE06 and r²SCAN, so part of their difference is one of structure.", "HSE06": -3.0}, {"member": "1.7 Å into the amorphous InGaZnO₄ from interface 2, amorphous InGaZnO₄ over amorphous Al₂O₃ (started beside O76)", "HSE06": -3.0, "r²SCAN": -2.05}, {"member": "2.2 Å into the amorphous InGaZnO₄ from interface 2, amorphous InGaZnO₄ over amorphous Al₂O₃ (started beside O135)", "HSE06": -3.24, "HISS": -3.84, "r²SCAN": -2.22}, {"member": "6.5 Å into the amorphous InGaZnO₄ from interface 2, amorphous InGaZnO₄ over amorphous Al₂O₃ (started beside O95)", "HSE06": -3.15, "HISS": -3.83, "r²SCAN": -2.16}]}]}